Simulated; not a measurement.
{"property": "hyperfine couplings of a paramagnetic defect, as ESR and ENDOR would see them", "host": "monoclinic HfO₂", "formula": "HfO2", "defect": "Mg on a site of Hf next to W on a site of Hf", "symbol": "Mg_Hf–W_Hf", "charge": 1, "spin_S": "1/2", "method": "Every coupling is calculated by DFT, and not measured, in the plane-wave PAW program VASP 6.6.1 (a patched build), with the tensors as in Szász, Hornos, Marsman and Gali (Phys. Rev. B 88, 075202). Each is under its method's name: the screened hybrid HSE06; DD-PBE0, an unscreened hybrid with a share of 1/ε∞ = 0.22 of exact exchange (with ε∞ from r²SCAN in our DFT code); the meta-GGA r²SCAN; or the GGA PBEsol. With less exact exchange a trapped carrier tends to spread further. The cell has 144 sites, on r²SCAN's lattice from our DFT code, with the Γ point alone, a cutoff of 405 eV and the PAW files Hf_sv, Mg_pv, O and W_sv_GW. The starting structure and the spin came from an earlier search over sites, shapes and spins, in r²SCAN and HSE06 in our DFT code. HSE06 relaxed it at that spin, aiming at forces under 0.05 eV/Å. Each method was then made self-consistent at that one structure and spin, from HSE06's orbitals. The contact term includes VASP's perturbative term for the core's polarisation at O, which VASP finds with a GGA's potential in every method. It leaves out the frozen core's polarisation at Hf, Mg and W. No quadrupole coupling is given for Hf, as the field gradient there depends too much on the PAW file or on spin–orbit coupling. The calculation is scalar-relativistic, with no spin–orbit coupling, and so has no g shift and no orbital term. It has no vibrations either. Nuclear spins, moments and abundances are from EasySpin's table, after Stone (IAEA INDC(NDS)-0658 and 0650).", "lab_check": "For nuclei other than transition-metal guests' own, the method passed its check against 73 measured couplings of 45 centres: HSE06's median error in a coupling's size was 7%, with 65 within 30%. DD-PBE0's was 7%, r²SCAN's 10% and PBEsol's 19%. HSE06's median error in 16 measured quadrupole couplings' sizes was 8%, and 58 of 71 centres had the point group of their source's model. Signs weren't checked, and many of the measured values were read from abstracts or from others' tables. Another 8 measured centres have no finished calculation.", "known_error": "In tests in HSE06 on a few centres, the largest coupling of the atom with the most spin changed by up to 7% in a cell twice as large (5 centres, in SiC, AlN, Si₃N₄ and HfO₂), by up to 3% with a higher cutoff and finer grids (9 centres), and by under 1% when relaxed further (10). In the first two of those tests, weaker couplings changed by up to 11% and 6%. All of those were at the Γ point. For five more centres in smaller cells of InGaZnO₄, In₂O₃ and ZnO, three of them at a mean-value point, the higher cutoff and finer grids changed none by over 4%. In narrower gaps the spin reaches further, and the errors are larger: for Se⁺ in Si, in PBEsol, 512 sites on a mesh changed the nearest Si's coupling by about 20%, and a weaker one by over a factor of two. Each PAW file was tested on a few small radicals or free ions, against all-electron X2C in PySCF in the same functional, with the coupling's operator by our own code. Each isotope below has VASP's error in a for the worst test with s-like spin, and for the worst with pure p or d spin, whose a comes from polarisation alone, where there was such a test. Those errors are percentages of the all-electron HSE06 value, and a positive one lies on the side away from zero. With p or d spin, much of r²SCAN's and PBEsol's difference from HSE06 in a is this error in the core's treatment, so b and the atoms' spins compare the functionals more fairly. The field gradients weren't tested in that way. Quadrupole couplings of B, Zn, Ga, Ge and In may be somewhat off. Searching 61 defects again, with three times the random moves, found a lower state at 7 of their 183 stable charges (4%).", "definitions": "Couplings are for H = S·A·I, with the state's whole spin S, and include the sign of the isotope's magnetic moment. The isotropic part a is the contact term. The axial part b is half of the dipolar principal value of largest size, so an axial tensor has a + 2b along its axis and a − b across it. At g = 2, 28.0 MHz splits a line by 1 mT. Vzz is the electric field gradient's principal value of largest size, and η is |Vxx − Vyy|/|Vzz|. In the methods other than HSE06, b and Vzz are from the principal values whose axes lie nearest to HSE06's. An atom's spin is the net spin, in electrons, of all the space that is nearer to it than to any other atom, so a vacancy's is shared among its neighbours. The parts by angular momentum are those within its PAW sphere, which misses much of a diffuse orbital and can take in some of a neighbour's. Places are in Å from the defect's middle. They and the axes are in the Cartesian frame of the primitive cell below. A small v is a vacancy.", "notes": ["In the search this charge was never the lowest, at any Fermi level in the gap, so it would be seen only out of equilibrium, as after light or irradiation.", "No a is given in r²SCAN for W. In the other methods it may be well off too, through the PAW file. "], "structure_in_HSE06": {"in_words": "One W lies on a 7-fold site of Hf, with 7 O at 1.80 to 2.24 Å. One Mg lies on a 7-fold site of Hf, with 7 O at 2.01 to 2.41 Å. Those two atoms are 3.46 Å apart.", "atoms_as_element_x_y_z_spin": ["W -0.19 1.14 1.29 0.00", "Mg 0.19 -1.14 -1.29 0.00", "O 0.94 -0.13 0.70 0.01", "O 1.35 2.26 1.58 0.00", "O -0.76 2.55 0.02 0.00", "O -1.66 0.15 2.21 0.00", "O 1.97 -2.01 -0.96 0.03", "O 0.48 0.60 3.13 0.00", "O -0.47 -2.46 -2.76 0.00", "O -1.30 0.21 -0.22 0.00", "O -0.90 -2.54 -0.08 0.00", "O 1.42 0.49 -1.98 0.88", "O -1.24 2.70 2.50 0.00", "O -0.93 0.15 -2.99 0.00"]}, "spin_on_all_atoms_by_element": {"HSE06": {"Hf": -0.02, "Mg": 0.0, "O": 1.03, "W": 0.0}, "DD-PBE0": {"Hf": -0.02, "Mg": 0.0, "O": 1.03, "W": 0.0}, "r²SCAN": {"Hf": -0.03, "Mg": 0.0, "O": 1.04, "W": 0.0}, "PBEsol": {"Hf": -0.03, "Mg": 0.0, "O": 1.04, "W": 0.0}}, "isotopes": {"²⁵Mg": {"I": "5/2", "γ/2π_MHz/T": -2.608, "Q_barn": 0.199, "natural_abundance_percent": 10.0, "tests_on_radicals": {"with s-like spin": {"all_electron_a_in_HSE06_MHz": -177, "VASP's_error_percent": {"HSE06": 0, "r²SCAN": -6, "PBEsol": 0}}, "VASP's_error_in_b_in_HSE06_percent": 1}}, "¹⁸³W": {"I": "1/2", "γ/2π_MHz/T": 1.796, "natural_abundance_percent": 14.31, "tests_on_radicals": {"with pure d spin": {"all_electron_a_in_HSE06_MHz": -355, "VASP's_error_percent": {"HSE06": 28, "r²SCAN": 46, "PBEsol": 16}}}}, "¹⁷O": {"I": "5/2", "γ/2π_MHz/T": -5.774, "Q_barn": -0.0256, "natural_abundance_percent": 0.038, "tests_on_radicals": {"with s-like spin": {"all_electron_a_in_HSE06_MHz": -275, "VASP's_error_percent": {"HSE06": 3, "r²SCAN": 15, "PBEsol": 6}}, "with pure p spin": {"all_electron_a_in_HSE06_MHz": -58.8, "VASP's_error_percent": {"HSE06": 5, "r²SCAN": 69, "PBEsol": 19}}, "VASP's_error_in_b_in_HSE06_percent": 2}}, "¹⁷⁷Hf": {"I": "7/2", "γ/2π_MHz/T": 1.728, "Q_barn": 3.37, "natural_abundance_percent": 18.6, "tests_on_radicals": {"with pure d spin": "none", "with s-like spin": {"all_electron_a_in_HSE06_MHz": 511, "VASP's_error_percent": {"HSE06": 10, "r²SCAN": 10, "PBEsol": 12}}, "VASP's_error_in_b_in_HSE06_percent": -7}}}, "about_the_shells": "No symmetry was imposed on the runs. The approximate point group has those of the crystal's operations that keep the nearby atoms within 0.07 Å (0.2 Å in a flexible network, if its bonds match), and the main spins and their couplings within 15%, in HSE06 or on a mesh if one was run. Spins and tensors are averaged over it, since the supercell and its k-point often have less symmetry than the defect. Where they split like nuclei by more than that, the group found is too low. A shell is the nuclei of one element that lie about as far from the defect's middle and whose principal values match within about 5% of the largest, by symmetry or by chance. Its values are their mean, and its place, neighbours and axis are those of one of them. Only the defect's own atoms, those with the most spin and the most strongly coupled are given, and none that lies nearly as close to the defect's image in the next cell. The values are for one frozen structure, whose spin can be gathered on fewer atoms than ESR finds. A real centre that hops or tunnels between like distortions shows their average, and one on another of the host's sites may differ.", "approximate_point_group": "C1", "shells": [{"nucleus": "²⁵Mg", "count": 1, "role": "the defect's own", "place_Å": "0.19 -1.14 -1.29", "from_the_nearest_atom_with_the_most_spin_Å": 2.16, "neighbours": "7 O at 2.01 to 2.41 Å", "spin_on_each_atom": {"HSE06": -0.003, "DD-PBE0": -0.003, "r²SCAN": -0.004, "PBEsol": -0.003}, "spin_in_its_sphere_in_HSE06": {"s": -0.001, "p": -0.001}, "isotropic_a_MHz": {"HSE06": 2.17, "DD-PBE0": 2.15, "r²SCAN": 2.18, "PBEsol": 2.13}, "axial_b_MHz": {"HSE06": -0.26, "DD-PBE0": -0.25, "r²SCAN": -0.2, "PBEsol": -0.17}, "principal_values_in_HSE06_MHz": [2.44, 2.4, 1.66], "axis_of_b_in_HSE06": "0.58 0.73 -0.37", "quadrupole_coupling_eQVzz/h_MHz": {"HSE06": 4.56, "DD-PBE0": 4.54, "r²SCAN": 4.58, "PBEsol": 4.51}, "η_in_HSE06": 0.48}, {"nucleus": "¹⁸³W", "count": 1, "role": "the defect's own", "place_Å": "-0.19 1.14 1.29", "from_the_nearest_atom_with_the_most_spin_Å": 3.7, "neighbours": "7 O at 1.80 to 2.24 Å", "spin_on_each_atom": {"HSE06": -0.001, "DD-PBE0": -0.001, "r²SCAN": -0.001, "PBEsol": -0.002}, "spin_in_its_sphere_in_HSE06": {"d": -0.001}, "isotropic_a_MHz": {"HSE06": -0.16, "DD-PBE0": -0.13, "PBEsol": -0.6}, "axial_b_MHz": {"HSE06": 0.03, "DD-PBE0": 0.03, "r²SCAN": 0.03, "PBEsol": -0.01}, "principal_values_in_HSE06_MHz": [-0.22, -0.17, -0.1]}, {"nucleus": "¹⁷O", "count": 1, "role": "the one with the most spin in HSE06", "place_Å": "1.42 0.49 -1.98", "neighbours": "1 Mg at 2.16 Å and 2 Hf at 2.17 to 2.24 Å", "spin_on_each_atom": {"HSE06": 0.881, "DD-PBE0": 0.868, "r²SCAN": 0.795, "PBEsol": 0.611}, "spin_in_its_sphere_in_HSE06": {"s": 0.012, "p": 0.692}, "isotropic_a_MHz": {"HSE06": -45.1, "DD-PBE0": -42.9, "r²SCAN": -92.0, "PBEsol": -20.1}, "core's_part_of_a_in_HSE06_MHz": 109, "axial_b_MHz": {"HSE06": -128, "DD-PBE0": -127, "r²SCAN": -118, "PBEsol": -88.3}, "principal_values_in_HSE06_MHz": [-302, 83.8, 83.0], "axis_of_b_in_HSE06": "-0.53 0.72 0.45", "quadrupole_coupling_eQVzz/h_MHz": {"HSE06": -15.2, "DD-PBE0": -15.0, "r²SCAN": -13.7, "PBEsol": -9.73}, "η_in_HSE06": 0.07}, {"nucleus": "¹⁷O", "count": 1, "place_Å": "1.84 -0.29 -4.59", "from_the_nearest_atom_with_the_most_spin_Å": 2.75, "neighbours": "3 Hf at 2.04 to 2.18 Å", "spin_on_each_atom": {"HSE06": 0.038, "DD-PBE0": 0.041, "r²SCAN": 0.053, "PBEsol": 0.07}, "spin_in_its_sphere_in_HSE06": {"s": 0.001, "p": 0.035}, "isotropic_a_MHz": {"HSE06": -8.49, "DD-PBE0": -8.26, "r²SCAN": -11.1, "PBEsol": -6.12}, "core's_part_of_a_in_HSE06_MHz": 5.69, "axial_b_MHz": {"HSE06": -6.92, "DD-PBE0": -7.31, "r²SCAN": -9.18, "PBEsol": -11.0}, "principal_values_in_HSE06_MHz": [-22.3, -1.75, -1.39], "axis_of_b_in_HSE06": "-0.20 -0.09 0.98", "quadrupole_coupling_eQVzz/h_MHz": {"HSE06": 1.25, "DD-PBE0": 1.23, "r²SCAN": 1.16, "PBEsol": 1.08}, "η_in_HSE06": 0.85}, {"nucleus": "¹⁷⁷Hf", "count": 1, "place_Å": "3.22 1.68 -1.74", "from_the_nearest_atom_with_the_most_spin_Å": 2.17, "neighbours": "7 O at 2.03 to 2.21 Å", "spin_on_each_atom": {"HSE06": -0.011, "DD-PBE0": -0.012, "r²SCAN": -0.013, "PBEsol": -0.011}, "spin_in_its_sphere_in_HSE06": {"s": -0.001, "p": -0.001, "d": -0.012}, "isotropic_a_MHz": {"HSE06": -18.7, "DD-PBE0": -18.3, "r²SCAN": -18.9, "PBEsol": -14.9}, "axial_b_MHz": {"HSE06": -0.87, "DD-PBE0": -0.84, "r²SCAN": -0.81, "PBEsol": -0.54}, "principal_values_in_HSE06_MHz": [-20.5, -18.2, -17.5], "axis_of_b_in_HSE06": "0.82 0.56 -0.09"}, {"nucleus": "¹⁷O", "count": 1, "place_Å": "1.92 3.05 -0.99", "from_the_nearest_atom_with_the_most_spin_Å": 2.79, "neighbours": "3 Hf at 2.03 to 2.14 Å", "spin_on_each_atom": {"HSE06": 0.037, "DD-PBE0": 0.039, "r²SCAN": 0.051, "PBEsol": 0.065}, "spin_in_its_sphere_in_HSE06": {"s": 0.001, "p": 0.033}, "isotropic_a_MHz": {"HSE06": -7.15, "DD-PBE0": -6.93, "r²SCAN": -9.73, "PBEsol": -4.49}, "core's_part_of_a_in_HSE06_MHz": 5.46, "axial_b_MHz": {"HSE06": -6.65, "DD-PBE0": -7.06, "r²SCAN": -8.81, "PBEsol": -10.3}, "principal_values_in_HSE06_MHz": [-20.5, -0.66, -0.34], "axis_of_b_in_HSE06": "0.42 0.91 0.03", "quadrupole_coupling_eQVzz/h_MHz": {"HSE06": -1.15, "DD-PBE0": -1.16, "r²SCAN": -1.25, "PBEsol": -1.26}, "η_in_HSE06": 0.46}, {"nucleus": "¹⁷⁷Hf", "count": 1, "place_Å": "0.62 1.21 -3.94", "from_the_nearest_atom_with_the_most_spin_Å": 2.24, "neighbours": "7 O at 2.04 to 2.24 Å", "spin_on_each_atom": {"HSE06": -0.011, "DD-PBE0": -0.011, "r²SCAN": -0.012, "PBEsol": -0.01}, "spin_in_its_sphere_in_HSE06": {"p": -0.001, "d": -0.011}, "isotropic_a_MHz": {"HSE06": -14.6, "DD-PBE0": -14.3, "r²SCAN": -14.7, "PBEsol": -12.5}, "axial_b_MHz": {"HSE06": -0.68, "DD-PBE0": -0.65, "r²SCAN": -0.61, "PBEsol": -0.35}, "principal_values_in_HSE06_MHz": [-15.9, -14.3, -13.5], "axis_of_b_in_HSE06": "0.36 -0.50 0.79"}, {"nucleus": "¹⁷O", "count": 1, "place_Å": "1.97 -2.01 -0.96", "from_the_nearest_atom_with_the_most_spin_Å": 2.75, "neighbours": "1 Mg at 2.01 Å and 2 Hf at 2.01 to 2.05 Å", "spin_on_each_atom": {"HSE06": 0.026, "DD-PBE0": 0.029, "r²SCAN": 0.047, "PBEsol": 0.075}, "spin_in_its_sphere_in_HSE06": {"s": 0.001, "p": 0.023}, "isotropic_a_MHz": {"HSE06": -5.85, "DD-PBE0": -5.91, "r²SCAN": -9.41, "PBEsol": -6.17}, "core's_part_of_a_in_HSE06_MHz": 3.72, "axial_b_MHz": {"HSE06": -4.72, "DD-PBE0": -5.2, "r²SCAN": -8.0, "PBEsol": -11.6}, "principal_values_in_HSE06_MHz": [-15.3, -1.16, -1.09], "axis_of_b_in_HSE06": "-0.02 0.81 -0.59", "quadrupole_coupling_eQVzz/h_MHz": {"HSE06": 0.76, "DD-PBE0": 0.79, "r²SCAN": 0.98, "PBEsol": 1.14}, "η_in_HSE06": 0.25}], "agreement_between_methods": {"about": "Each is against HSE06. The overlap is 1 − Σ|s − s′|/Σ(|s| + |s′|) over all atoms, and is 1 where their spins are the same. The counts and the mean are over the shells above that have a principal value of 5 MHz or more in HSE06, and the mean is of the changes' sizes, in the principal value whose axis lies nearest to that of HSE06's largest. DD-PBE0 has nearly HSE06's share of exact exchange in this host, so their agreement is little test.", "DD-PBE0": {"overlap_of_the_atoms'_spins": 0.99, "shells_with_the_same_sign_of_a": "6 of 6", "same_strongest_shell": true, "mean_change_in_the_largest_principal_value_percent": 3}, "r²SCAN": {"overlap_of_the_atoms'_spins": 0.91, "shells_with_the_same_sign_of_a": "6 of 6", "same_strongest_shell": true, "mean_change_in_the_largest_principal_value_percent": 23}, "PBEsol": {"overlap_of_the_atoms'_spins": 0.74, "shells_with_the_same_sign_of_a": "6 of 6", "same_strongest_shell": true, "mean_change_in_the_largest_principal_value_percent": 36}}, "host_crystal": {"space_group": "P2_1/c", "primitive_cell_Å": ["5.1136 0.0000 -0.0068", "0.0000 5.1816 0.0000", "-0.8647 0.0000 5.2237"], "supercell_matrix": [[-1, 2, -1], [1, 2, 1], [2, -1, -1]], "nearest_image_Å": 12.4}, "run_times": ["a rough start in PBEsol or PBEsol+U, an HSE06 relaxation, and the couplings in HSE06 and then in the three other methods, in VASP (144 atoms): 7,933 s on 16 vCPUs (Intel Xeon)."]}